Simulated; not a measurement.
{"property": "adsorption energy", "adsorbate": "MeOH", "adsorbate_name": "methanol", "adsorbate_formula": "CH4O", "surface": "bare TiN(100)", "series": ["Adsorption of water and the alcohols, ROH, on bare TiN(100), changing the group R", "Adsorption of MeOH on the bare (100) faces of cubic nitrides and carbides, changing the compound", "Adsorption of MeOH on the metals, nitrides and oxides that meet in selective deposition, changing the surface"], "definition": "The energy of the slab with one adsorbate, less those of the relaxed clean slab and the free adsorbate, so that a negative one means binding. It has no zero-point, thermal or spin–orbit term.", "method": "Plane-wave PAW DFT, with a dipole correction and Gaussian smearing of 0.2 eV, extrapolated to none. r²SCAN+rVV10 relaxed the slabs at a cutoff of 570 eV with a shifted 2×2 mesh, and their energies are single points with a Γ-centred 3×3 mesh. rev-vdW-DF2, vdW-DF2 and RPBE each relaxed the lowest structure and its references again, with no search of its own (so a looser form may be lower in it) and with the slab scaled to its own lattice, at 510 eV (570 for vdW-DF2). The free adsorbate is in a box, at Γ with 0.01 eV of smearing. The DFT code's cutoffs are the middle of a smooth edge, and its single points have its search for lower electronic states. The slab's runs have no spin.", "slab": "The slab was cut from the bulk crystal, with 4 atomic layers. The lowest 2 are held at the bulk's places. Its cell has 52 Ti and 52 N, and one adsorbate on one side, which is 0.86 per nm².", "search": "The learned potential PET-MAD with D3 and another learned potential proposed poses from 208 starts and 64 further moves. DFT took a few steps in 10 trials, and went on to relax 3. The search was for the whole molecule, and didn't look for its reactions, whose products may lie much lower. Starts were put in contact, so a barrier may lie between the gas and a structure here.", "known_errors": "Against 5 measured energies of small molecules on RuO₂, IrO₂ and TiN, r²SCAN+rVV10 failed our check. It missed them by 0.47 eV on average (41% of their mean), mostly binding too strongly. The other methods' errors in the energies were 31% in rev-vdW-DF2, 17% in vdW-DF2 and 36% in RPBE. Against the RPA on its own structures, on Cu, Ru, Mo and TiN, r²SCAN+rVV10 bound molecules more strongly by 0.42 eV on average (44%, in 38 cases), and atoms and radicals by 0.45 eV (12%, in 17). rev-vdW-DF2 did so by 21% and 13%. In 70 random cases, two searches that were at least as thorough as this one differed by over 0.05 eV in five (by up to 1.2 eV, or about 50%), and in a sixth only one of them found a minimum with the molecule whole. So a lower structure is missed in a few per cent or more. In 25 cases, 1.3 to 2 times the area moved the energy by 0.02 eV on average (1%), and 0.19 at most. On ten metallic faces two more held layers moved CO's and O's energies by 0.06 eV on average (2%), and by 0.13 at most. ", "doubts": ["Some of these results are doubtful; see the notes after them."], "adsorption_energy_eV": {"r²SCAN+rVV10": -0.84, "rev-vdW-DF2": -0.73, "vdW-DF2": -0.69, "RPBE": -0.21}, "agreement": "The 4 functionals agree on the sign. They span 0.63 eV, or 75% of r²SCAN+rVV10's value.", "in_r²SCAN+rVV10": {"geometry": {"about": "A bond here is a distance within 0.4 Å of the sum of two covalent radii, or 0.3 Å with H.", "binding": "Its O is bonded to 1 Ti of the surface.", "bonds_to_the_surface": {"adsorbate O (which had bonds to 1 C and 1 H) to surface Ti (which had 5 N among its neighbours)": {"ang": [2.25], "bond_index_ICOBI": [0.23]}}, "height_of_its_lowest_O_over_the_outermost_N_and_Ti_ang": 2.24, "its_most_changed_bonds_free_and_adsorbed_ang": {"C–O": [[1.42, 1.432]], "O–H": [[0.96, 0.968]], "C–H": [[1.095, 1.091], [1.095, 1.093], [1.088, 1.088]]}, "angles_free_and_adsorbed_deg": {"at its bonded O": [[108.1], [110.2]]}, "largest_move_in_the_slab_but_for_H_ang": {"Ti": 0.07}, "shortest_distance_to_its_periodic_images_ang": 8.02}, "parts_of_the_energy_eV": {"straining_the_slab": 0.05, "straining_the_adsorbate": 0.01, "joining_the_two_in_those_shapes": -0.9}, "rVV10's_term_within_the_whole_eV": -0.21, "bader_charges_e": {"net_on_the_adsorbate's_atoms": -0.02, "at_its_closest_bonds_before_and_after": {"adsorbate O (which had bonds to 1 C and 1 H)": [-1.11, -1.17], "surface Ti (which had 5 N among its neighbours)": [1.84, 1.9]}}, "dipole_of_the_free_adsorbate_debye": 1.6, "work_function_clean_and_covered_eV": [2.78, 2.36], "d_band_centre_of_the_clean_site_from_the_fermi_level_eV": {"Ti": 0.83}, "vibrations": {"about": "Harmonic and unscaled. The slab is fixed but for atoms bonded to the adsorbate (unless 6.5 or more times as heavy as their partner), so some modes are partly the slab's. The zero-point change is with all of it fixed. The adsorbed list has only modes with over 12% of their kinetic energy on the adsorbate. Modes against the surface are rough, and those under 100 cm⁻¹ aren't listed.", "free_per_cm": [3829, 3113, 3035, 2982, 1507, 1494, 1472, 1373, 1172, 1082, 1041, 301], "adsorbed_per_cm": [3694, 3124, 3083, 3006, 1499, 1481, 1453, 1339, 1168, 1071, 1024, 523, 328, 268, 223, 171, 167, 116], "change_of_zero_point_energy_on_adsorption_eV": 0.06}, "structure": {"about": "In Å, from the slab's nearest atom, with z along the outward normal.", "cell_ang": [[10.77, 0.0, 0.0], [0.0, 10.77, 0.0], [0.0, 0.0, 23.0]], "adsorbate": ["C 0.73 -0.76 3.08", "O -0.18 -0.03 2.25", "H 0.43 -0.68 4.12", "H 0.77 -1.81 2.77", "H 1.71 -0.31 2.94", "H -1.07 -0.40 2.31"], "nearest_atoms_of_the_slab": ["Ti 0.00 0.00 0.00", "N -2.10 -0.43 0.10", "N 0.40 -2.09 0.07", "N 2.06 0.41 0.09", "N -0.43 2.08 0.06", "Ti -1.68 -2.50 -0.08", "Ti 2.48 -1.67 -0.07", "Ti -2.50 1.65 -0.07", "Ti 0.81 -4.16 -0.07", "Ti 1.64 2.48 -0.07"]}}, "as_the_other_functionals_relaxed_it": {"rev-vdW-DF2": {"lattice_longer_by_percent": 0.1, "bond_from_its_O_to_Ti_ang": 2.27}, "vdW-DF2": {"lattice_longer_by_percent": 2.5, "bond_from_its_O_to_Ti_ang": 2.32}, "RPBE": {"lattice_longer_by_percent": 1.2, "bond_from_its_O_to_Ti_ang": 2.45}}, "orbital_levels_from_the_vacuum_eV": {"about": "An empty level within 1.2 eV of the vacuum is left out.", "r²SCAN+rVV10": {"free_adsorbate": {"highest_filled": -6.6}}}, "notes_on_the_results": {"doubts": ["In r²SCAN+rVV10, the DFT code gave the warning density_in_vacuum for the slab with the adsorbate.", "In rev-vdW-DF2, the DFT code gave the warning density_in_vacuum for the slab with the adsorbate.", "In vdW-DF2, the DFT code gave the warning density_in_vacuum for the slab with the adsorbate.", "In RPBE, the DFT code gave the warning density_in_vacuum for the slab with the adsorbate."]}, "runs_below": "They are those on the slab with its adsorbate, and any that ran out of memory. The references' had like inputs, and are left out with their warnings. The first steps were stopped after six on purpose, which the DFT code can call a failure.", "run_times": ["relaxations with a learned potential, and not DFT, 2 runs (110 atoms): 3 to 29 s each on one shared H100.", "anneals by molecular dynamics, and relaxations with a learned potential, and not DFT (110 atoms): 73 s on one shared H100.", "search for poses with the learned potential PET-MAD-S 1.6.0 and D3 (110 atoms): 1,087 s on 16 vCPUs (AMD EPYC).", "r²SCAN+rVV10 first steps from several poses in the DFT code, 3 runs (110 atoms): 299 to 623 s each on 8 vCPUs (AMD EPYC).", "r²SCAN+rVV10 relaxation, 2 runs (110 atoms): 128 to 200 s each on 8 vCPUs (AMD EPYC).", "r²SCAN+rVV10 forces at displaced structures, for vibrations, in the DFT code (110 atoms): 3,702 s on 8 vCPUs (Intel Xeon).", "run in the DFT code that needed more memory: 369 s on 8 vCPUs (AMD EPYC).", "r²SCAN+rVV10 single point (110 atoms): 361 s on 16 vCPUs (AMD EPYC).", "rev-vdW-DF2 relaxation (110 atoms): 324 s on 8 vCPUs (AMD EPYC).", "rev-vdW-DF2 single point (110 atoms): 93 s on 8 vCPUs (AMD EPYC).", "vdW-DF2 relaxation (110 atoms): 283 s on 8 vCPUs (Intel Xeon).", "vdW-DF2 single point (110 atoms): 158 s on 8 vCPUs (AMD EPYC).", "RPBE relaxation (110 atoms): 129 s on 8 vCPUs (AMD EPYC).", "RPBE single point (110 atoms): 121 s on 8 vCPUs (AMD EPYC)."]}